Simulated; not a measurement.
{"material": "HfO2 with La on 12.5% of the cation sites, Si on 6.25% of the cation sites and compensating vacancies on 3.12% of the O sites, stress-free", "series": ["Fluorite oxides with 4 La on cation sites, 2 Si on cation sites and 2 anion vacancies, in a cell of 32 formula units, stress-free: the host changes", "HfO2 with 4 X on cation sites, 2 Si on cation sites and 2 anion vacancies, in a cell of 32 formula units, stress-free: the element X changes", "HfO2 with 2n La on cation sites, n Si on cation sites and n anion vacancies, in a cell of 32 formula units, stress-free: the number n changes", "HfO2 with 4 La on cation sites, 2 X on cation sites and 2 anion vacancies, in a cell of 32 formula units, stress-free: the element X changes"], "method": "Plane-wave PAW DFT in our DFT code, with static nuclei, in a neutral periodic cell of 32 formula units, Hf26La4Si2O62. Structures were searched with the learned potential PET-MAD, which also proposed the steps, and relaxed on r²SCAN+rVV10's forces at the k-point (¼, ¼, ¼). Values in r²SCAN, PBEsol and LDA are each relaxed again in that functional, on its own lattice, and HSE06's are single points on the r²SCAN+rVV10 structures. Energies, gaps and charges are taken on four k-points that include Γ, after a search for lower electronic states, which also tries spin in the main method, and in the others if the gap is narrow. A gap is between the last filled and the first empty level there, a defect's included. The smooth cutoff is centred at 570 eV, or 510 eV in HSE06. The cell's edges are free and its angles held. The polar phase's long axis is a, its polar and spacer layers alternate along b, and its polar axis is c. Space groups are those of the pure oxides. The starting state was tested for a plateau by relaxing its atoms further, towards 0.001 eV/Å, and then its cell if they moved, and any fall of over 0.5 meV per formula unit was kept. The reversed states and any minimum on a route weren't tested so. The cations are in one fixed quasi-random arrangement. Coordinations are Hoppe's effective ones, with their weighted bond lengths. The dopants' and vacancies' sites aren't searched again in the reversed state, so it can differ in energy. Uniform reversal is a climbing elastic band on which the rows of anions along c are held in step, as is the ions' net shift along a and b. The atoms are otherwise free. A barrier is its top over the starting state. That top wasn't tested for a second unstable direction, so a lower way may lie beside it. The polarisation is half the charge that a reversal moves along c, by Berry phases. Those phases, and the images' and the reversed state's energies, are at (¼, ¼, ¼). The steepest slope is the field along c at which the band's own path would run downhill throughout. Nothing is relaxed in a field, so it only estimates the intrinsic coercive field. Real films switch by nuclei and moving walls, at lower fields. The free path holds no atoms, and its barrier depends on the cell's size. It was searched with PET-MAD, on which its way between the saddles rests. The other methods have only the saddle that is highest in the main one.", "known_errors": ["The checks against measurements give mean differences, for r²SCAN+rVV10 unless another method is named. Our marks were set beforehand. A value's is in brackets, and changes between compositions or stresses have to be within 50% of their size, with 80% going the right way.", "The polarisation by the tetragonal route, against spontaneous ones inferred from Y-doped HfO2 films: 12% off on 3 values (mark 20%). This met our marks.", "That polarisation, against √3 times the remanent one of (111) HfO2 films with Ce, Y or Zr: 2.1 times as large on 5 values (mark 20%); the changes are 46% off; 2 of 2 go the right way. This missed our marks. A remanent value counts only the part of a film that is polar and switches.", "The steepest slope of a uniform reversal's energy against its polarisation, on the route where it's least, against the coercive fields along c of (111) HfO2 films with Ce, Y or Zr: 7.7 times as large on 5 values (mark 50%). This missed our marks. Films switch by nuclei and moving walls.", "Barriers have no measured values. Other dopants weren't checked, nor the effects of vacancies or strain.", "VASP's r²SCAN+rVV10 differs by 4% on 22 barriers (of 74 meV per formula unit on average).", "In undoped crystals, on 24 barriers (of 106 meV per formula unit on average), the differences from the RPA are 5% for r²SCAN+rVV10, 7% for r²SCAN, 5% for PBEsol, 9% for LDA and 12% for HSE06.", "The free path is searched twice, the second time harder, and the lower sound one is kept. ", "Our DFT code warns that the Berry phases' mesh is coarse, but 2×2×4 k-points changed 15 polarisations by 0.3% at most.", "Another quasi-random arrangement of the dopants changed 48 uniform barriers by 11% on average, and 37 meV per formula unit at most."], "doubts": ["Some of these results are doubtful; see the notes after them."], "starting_state": {"r²SCAN+rVV10": {"a_b_c_A": [5.26, 5.105, 5.125], "by_element": {"La": {"coordination": 6.8, "bond_A": 2.413, "bader_charge_e": 2.16}, "Hf": {"coordination": 6.3, "bond_A": 2.118, "bader_charge_e": 2.72}, "Si": {"coordination": 4.4, "bond_A": 1.704, "bader_charge_e": 3.3}, "O": {"coordination": 2.9, "bond_A": 2.071, "bader_charge_e": -1.39}}, "mean_anion_shifts_from_fluorite_A": {"tetragonal_along_a": 0.318, "polar_along_c": 0.241, "antipolar_along_c": 0.262}}, "gap_eV": {"r²SCAN+rVV10": 4.62, "HSE06": 5.78}}, "uniform_reversal": {"by the tetragonal structure": {"motion": "The threefold oxygens go back through their fluorite sites, and the same layers end polar.", "no_band_to_a_reversed_state": "In r²SCAN+rVV10 the reversed state relaxed to a structure nearer to the tetragonal phase. It ended 0.51 Å rms from the pure tetragonal phase, with 13 atoms over 0.7 Å from its sites, and 29% of the way to the polar phase."}, "with the layers changing roles": {"motion": "The spacer layers turn polar as the polar ones turn into spacers. Halfway is the Pbcn structure, or the tetragonal one where the antipolar shift vanishes.", "barrier_meV_per_formula_unit": {"r²SCAN+rVV10": 58.4}, "polarisation_uC_per_cm2": {"r²SCAN+rVV10": 38.8}, "steepest_slope_as_a_field_there_and_back_MV_per_cm": {"r²SCAN+rVV10": [13.3, 2.6]}, "reversed_state's_energy_meV_per_formula_unit": {"r²SCAN+rVV10": 52.3}, "antipolar_shift_near_halfway_A": {"r²SCAN+rVV10": 0.25}, "r²SCAN+rVV10": {"anions'_mean_travel_against_the_cations_A": 0.442, "effective_charge_of_an_anion_over_that_travel_e": -1.94, "images": {"charge_switched_uC_per_cm2": [0.0, 5.4, 7.4, 9.9, 15.0, 19.6, 26.3, 33.3, 40.8, 49.3, 59.7, 70.2, 77.5], "energy_meV_per_formula_unit": [0.0, 9.5, 13.3, 20.1, 33.1, 38.9, 44.0, 49.9, 55.5, 58.6, 54.4, 54.5, 52.3], "largest_force_left_eV_per_A": 0.07}}, "top": {"r²SCAN+rVV10": {"a_b_c_A": [5.381, 5.126, 5.105], "volume_per_cation_site_A3": 35.21, "by_element": {"La": {"coordination": 6.7, "bond_A": 2.409, "bader_charge_e": 2.16}, "Hf": {"coordination": 5.8, "bond_A": 2.097, "bader_charge_e": 2.72}, "Si": {"coordination": 4.0, "bond_A": 1.659, "bader_charge_e": 3.3}, "O": {"coordination": 2.6, "bond_A": 2.052, "bader_charge_e": -1.39}}, "mean_anion_shifts_from_fluorite_A": {"tetragonal_along_a": 0.373, "polar_along_c": -0.043, "antipolar_along_c": 0.238}}, "gap_eV": {"r²SCAN+rVV10": 4.55, "HSE06": 5.66}}}, "across the cation planes": {"motion": "The threefold oxygens go on through a plane of cations, by the Pbcm structure. That moves charge the opposite way to the other two routes.", "no_band_to_a_reversed_state": "In r²SCAN+rVV10 the reversed state distorted past our own limits for counting it as that phase, or changed its variant. It ended 0.45 Å rms from the pure polar phase, with 11 atoms over 0.7 Å from its sites, and 45% of the way to the antipolar phase."}}, "lowest_free_path_found": {"search": "PET-MAD relaxed 6 paths, towards 1 reversed state. The one that was kept, by its r²SCAN+rVV10 top, began as the route with the layers changing roles, taken as a moving front. It has 2 high summits in PET-MAD, of which r²SCAN+rVV10 refined 1.", "barrier_meV_per_formula_unit": {"r²SCAN+rVV10": 52.2, "HSE06": 50.8}, "note": "Its rows of oxygen are in step at its top, as at a saddle of uniform reversal, though a single atom can lead the motion there. That top is lower than the bands above found.", "r²SCAN+rVV10": {"barrier_eV_per_cell": 1.67, "rows_of_oxygen_at_the_top": {"under a fifth of the way": 0, "on their way": 0, "over four fifths of the way": 16}}, "top": {"r²SCAN+rVV10": {"a_b_c_A": [5.278, 5.128, 5.092], "volume_per_cation_site_A3": 34.45, "by_element": {"La": {"coordination": 6.8, "bond_A": 2.404, "bader_charge_e": 2.15}, "Hf": {"coordination": 6.3, "bond_A": 2.119, "bader_charge_e": 2.72}, "Si": {"coordination": 4.2, "bond_A": 1.696, "bader_charge_e": 3.29}, "O": {"coordination": 2.9, "bond_A": 2.076, "bader_charge_e": -1.39}}, "mean_anion_shifts_from_fluorite_A": {"tetragonal_along_a": 0.336, "polar_along_c": -0.194, "antipolar_along_c": 0.246}}, "gap_eV": {"r²SCAN+rVV10": 4.31, "HSE06": 5.46}}}, "changes": {"from": "HfO2, stress-free", "the barrier on the lowest free path found, in meV per formula unit": {"methods_agree_on_the_sign": "yes among these, but there is no value in r²SCAN, PBEsol and LDA", "note": "The two paths lead to different reversed states, by different routes, which the methods can rank differently. The two paths differ in kind, as only one has its rows in step at its top."}}, "r²SCAN+rVV10_structure_at_the_top_with_the_layers_changing_roles": {"cell_A": [[10.761, 0.0, 0.0], [0.0, 10.253, 0.0], [0.0, 0.0, 10.211]], "fractional_positions": {"La": "0.0017 0.0127 0.0256; 0.4964 0.4807 0.4951; 0.4908 0.7466 0.7758; 0.7580 0.4934 0.2598", "Hf": "0.0130 0.9951 0.5361; 0.0230 0.2670 0.3016; 0.9906 0.2596 0.7670; 0.0267 0.4952 0.0198; 0.0055 0.4965 0.5371; 0.9773 0.7674 0.2837; 0.9748 0.7490 0.7661; 0.2240 0.9897 0.2744; 0.2435 0.9969 0.7700; 0.2573 0.2410 0.9988; 0.2805 0.2285 0.5153; 0.2345 0.5191 0.7513; 0.2623 0.7714 0.0250; 0.2693 0.7484 0.5164; 0.5251 0.0049 0.0208; 0.5038 0.9935 0.5071; 0.4864 0.2615 0.7752; 0.5227 0.4909 0.0215; 0.4916 0.7451 0.2462; 0.7414 0.0037 0.2848; 0.7269 0.0036 0.7578; 0.7747 0.2499 0.0052; 0.7673 0.2587 0.5194; 0.7280 0.4982 0.7613; 0.7704 0.7608 0.0228; 0.7536 0.7623 0.5280", "Si": "0.1835 0.5468 0.2625; 0.4985 0.2324 0.2544", "O": "0.1654 0.1390 0.1446; 0.0819 0.0954 0.3726; 0.1674 0.1129 0.6223; 0.1136 0.1532 0.8755; 0.1360 0.4065 0.1931; 0.1447 0.3459 0.4375; 0.0922 0.3948 0.6793; 0.1704 0.3984 0.9254; 0.1669 0.6252 0.1229; 0.0665 0.5952 0.3558; 0.1389 0.6279 0.6127; 0.0625 0.6110 0.8675; 0.1050 0.8682 0.1648; 0.1383 0.8541 0.4107; 0.0917 0.8817 0.6755; 0.1588 0.8939 0.9135; 0.4241 0.1506 0.1358; 0.3335 0.0612 0.4170; 0.4304 0.1361 0.6311; 0.3487 0.1303 0.8746; 0.4018 0.3022 0.3571; 0.3413 0.3626 0.6598; 0.4055 0.3586 0.9364; 0.4180 0.6433 0.0905; 0.3053 0.5968 0.3423; 0.3687 0.6173 0.6225; 0.2989 0.6573 0.8671; 0.3493 0.8811 0.1699; 0.4184 0.8226 0.4145; 0.3413 0.8865 0.6405; 0.3999 0.8959 0.9230; 0.7066 0.1015 0.1092; 0.5725 0.1149 0.3376; 0.6750 0.1050 0.5952; 0.5967 0.1244 0.8706; 0.5723 0.3463 0.1650; 0.6600 0.3599 0.4056; 0.6146 0.3509 0.6621; 0.6675 0.3761 0.9214; 0.6585 0.6172 0.0906; 0.5863 0.6188 0.3482; 0.6546 0.6216 0.6209; 0.5510 0.5485 0.8404; 0.6020 0.8790 0.1600; 0.6516 0.8890 0.4145; 0.6034 0.8883 0.6533; 0.6561 0.8853 0.9137; 0.8416 0.1528 0.3574; 0.9220 0.1457 0.6206; 0.8509 0.1337 0.8697; 0.9072 0.3142 0.1374; 0.9098 0.3850 0.4052; 0.8548 0.3876 0.6483; 0.9097 0.3838 0.8997; 0.9162 0.6339 0.1194; 0.8327 0.6687 0.3751; 0.8995 0.6408 0.6184; 0.8032 0.6480 0.8599; 0.8516 0.8812 0.1680; 0.8957 0.9003 0.4109; 0.8491 0.8853 0.6584; 0.9031 0.8604 0.9096"}}, "notes_on_the_results": {"doubts": ["In r²SCAN, the reversed state of the route with the layers changing roles relaxed to a structure nearer to the tetragonal phase. It ended 0.43 Å rms from the pure tetragonal phase, with 9 atoms over 0.7 Å from its sites, and 50% of the way to the polar phase.", "In PBEsol, the reversed state of the route with the layers changing roles relaxed to a structure nearer to the tetragonal phase. It ended 0.45 Å rms from the pure tetragonal phase, with 12 atoms over 0.7 Å from its sites, and 32% of the way to the monoclinic phase.", "In LDA, the reversed state of the route with the layers changing roles distorted past our own limits for counting it as that phase, or changed its variant. It ended 0.36 Å rms from the pure polar phase, with 5 atoms over 0.7 Å from its sites, and 35% of the way to the tetragonal phase.", "The structure found as the top of the route with the layers changing roles lies no higher than an end of its path in HSE06 (43.4 meV per formula unit), so it's no top there, and isn't given as a barrier.", "The free path reaches the same state as the route with the layers changing roles over a lower top whose rows are also in step, so that band's barrier may be only an upper bound. The rest of the free path needn't be uniform, though.", "In r²SCAN, PBEsol and LDA no saddle was found near the free path's top, so it has no value there."]}, "run_times": ["tighter r²SCAN+rVV10 relaxations of the phases in our DFT code, 12 runs (94 atoms): 77 to 140 s each on 8 vCPUs (AMD EPYC 9755).", "one route's r²SCAN+rVV10 relaxations and elastic bands in our DFT code, with starts and steps from PET-MAD, 3 runs (94 atoms): 486 to 1,987 s each on 8 vCPUs (AMD EPYC 9755).", "a search for paths with PET-MAD, and its r²SCAN+rVV10 saddles in our DFT code, 2 runs (94 atoms): 305 to 534 s each on 16 vCPUs (Intel Xeon 6975P-C).", "r²SCAN+rVV10 single points in our DFT code, with a search for lower electronic states and Bader charges (94 atoms): 1,825 s on 8 vCPUs (AMD EPYC 9755).", "the phases, bands and saddle relaxed again in r²SCAN, in our DFT code, with steps from PET-MAD (94 atoms): 1,121 s on 8 vCPUs (AMD EPYC 9755).", "tighter r²SCAN relaxations of the phases in our DFT code (94 atoms): 421 s on 8 vCPUs (AMD EPYC 9755).", "r²SCAN single points in our DFT code, with a search for lower electronic states (94 atoms): 416 s on 8 vCPUs (AMD EPYC 9755).", "the phases, bands and saddle relaxed again in PBEsol, in our DFT code, with steps from PET-MAD (94 atoms): 583 s on 8 vCPUs (AMD EPYC 9755).", "tighter PBEsol relaxations of the phases in our DFT code (94 atoms): 255 s on 8 vCPUs (Intel Xeon 6975P-C).", "PBEsol single points in our DFT code, with a search for lower electronic states (94 atoms): 118 s on 8 vCPUs (AMD EPYC 9755).", "the phases, bands and saddle relaxed again in LDA, in our DFT code, with steps from PET-MAD (94 atoms): 454 s on 8 vCPUs (AMD EPYC 9755).", "tighter LDA relaxations of the phases in our DFT code (94 atoms): 307 s on 8 vCPUs (AMD EPYC 9755).", "LDA single points in our DFT code, with a search for lower electronic states (94 atoms): 136 s on 8 vCPUs (Intel Xeon 6975P-C).", "HSE06 single points in our DFT code, with a search for lower electronic states, 2 runs (94 atoms): 15 to 58 s each on one H100.", "r²SCAN+rVV10 single points in our DFT code, with a search for lower electronic states and Berry phases (94 atoms): 1,075 s on 8 vCPUs (AMD EPYC 9755).", "r²SCAN+rVV10 single points in our DFT code, with a search for lower electronic states, 2 runs (94 atoms): 282 to 349 s each on 8 vCPUs (AMD EPYC 9755)."]}